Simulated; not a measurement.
{"formula": "YCo3Cu2", "space_group": "P6/mmm", "property": "orbital make-up of the electronic states", "method": {"name": "r²SCAN, with Löwdin's projections of the states", "program": "our DFT code", "known_error": "In our tests on 61 crystals, our DFT code and VASP agreed within 0.05 eV on a centre and 1 point on a share nine times in ten, but another choice of orbitals often changes a share by 10 to 60% of itself, and typically moves a centre by 0.1 eV, or by 0.3 for an early metal's d and 0.7 for a metal's p."}, "notes": ["Our DFT code projects the states on free atoms' orbitals, made orthogonal by Löwdin's method, and our own script averages over energy, so counts and shares are approximate.", "A shell's centre is the mean energy of the middle 80% of its filled states, over all its element's atoms, and its marks are the means around their 10% and 90% points. Its count includes its share of the bonds, so a formally empty shell has one too.", "Energies are from the Fermi level, and states are counted down to −12 eV, or −17 for Y 4d. A shell may have gaps between its marks, so its centre is a mean and needn't be a level. Weight in a distant band can pull a mark far out, and the centre too.", "Densities of states are of both spins, and are converged to about 5%, except beside narrow peaks and in dips. Those at the Fermi level are averaged over about 0.1 eV, so beside a steep edge they take in its tail.", "The rest of the states lies in shells that aren't named, such as most elements' outer s, or in no orbital, as between the atoms. Most metals' empty p shells aren't projected on, so their neighbours' counts and shares take in part of that weight.", "The d shell of Y is wide enough to take in part of the neighbours' states, so its weight in the filled states and at the Fermi level can be too high.", "The remaining notes are on the crystal's structure and ground state.", "r²SCAN puts the magnetic metals Cr, Fe and Co too low in energy beside many of their compounds, so one that has been made can seem unstable, most of all where that element is among its competing phases.", "r²SCAN can give a metal moments that are too large, or that the real one lacks, and can choose the wrong order."], "values": {"filled_shells": {"Y 4d": {"electrons_per_atom": 2.4, "centre_eV": -2.77, "lower_mark_eV": -5.4, "upper_mark_eV": -0.5}, "Co 3d": {"electrons_per_atom": 7.8, "centre_eV": -2.4, "lower_mark_eV": -4.3, "upper_mark_eV": -0.8}, "Cu 3d": {"electrons_per_atom": 9.7, "centre_eV": -3.44, "lower_mark_eV": -4.4, "upper_mark_eV": -2.0}}, "states_at_the_fermi_level_per_eV_per_atom": 0.44, "mean_states_per_eV_per_atom_in_ranges_from_the_fermi_level": {"−1.5 to 0 eV": 0.91, "−0.3 to 0 eV": 0.49, "0 to 0.3 eV": 0.51, "0 to 1.5 eV": 0.73}, "shares_at_the_fermi_level_percent": {"Co 3d": 52, "Y 4d": 14, "Cu 3d": 5, "the rest": 29}, "states_at_the_fermi_level_per_eV_per_atom_of_its_element": {"Y 4d": 0.37, "Co 3d": 0.46, "Cu 3d": 0.071}}, "structure": {"cell": {"a": 4.872, "c": 4.11}, "sites": [["Y", "1a", 0, 0, 0], ["Co", "3g", 0.5, 0, 0.5], ["Cu", "2c", "1/3", "2/3", 0]], "relaxed_in": "r²SCAN", "starting_structure": "a calculated one from the Alexandria database"}, "ground_state": {"method": "r²SCAN", "program": "our DFT code", "energy_above_hull_meV_per_atom": 43, "magnetic_order": "antiferromagnetic"}, "notes_on_the_results": {"notes": ["Within 1.5 eV of the Fermi level the density of states, per eV and atom and averaged over about 0.1 eV, is highest (1.25) at −1.25 eV. Within 1.5 eV of the Fermi level it is lowest (0.44) at +0.05 eV."]}, "run_times": {"this_property": ["Our DFT code, r²SCAN single point with density of states (12 atoms, 405 k-points, 2,048-point k-mesh for the density of states, spin-polarised): 29 s on 16 vCPUs (AMD EPYC)."]}}